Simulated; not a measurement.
{"formula": "Ba3PN", "space_group": "Pmc2_1", "property": "effective masses", "method": {"name": "r²SCAN+rVV10 without spin–orbit coupling or phonons, as the bare bands' conductivity masses, averaged over each edge's carriers at 300 K", "program": "The DFT code and BoltzTraP2 26.3.1", "known_error": "In our tests against HSE06 with spin–orbit coupling, r²SCAN's mean masses were 8% off for the electrons of 12 semiconductors and 13% off for the holes of nine, which were mostly too light."}, "notes": ["A carrier's mass is the harmonic mean over directions.", "The distance to the next band is the least at one k-point, among the states within 0.1 eV of the edge.", "Coordinates of k are in the reciprocal axes of the conventional cell.", "The remaining notes are on the crystal's structure and ground state.", "The gap in r²SCAN+rVV10 is typically 20 to 30% too narrow, by our tests."], "structure": {"cell": {"a": 5.179, "b": 7.78, "c": 7.654}, "sites": [["Ba", "2a", 0, 0.0741, 0], ["Ba", "2a", 0, 0.4216, 0.396], ["Ba", "2b", 0.5, 0.2279, 0.6892], ["P", "2b", 0.5, 0.1958, 0.2494], ["N", "2a", 0, 0.2879, 0.7473]], "relaxed_in": "r²SCAN+rVV10", "starting_structure": "a calculated one from the Alexandria database"}, "values": {"electron_mass_mₑ": 0.6, "electron_masses_by_direction_mₑ": {"along a": 0.53, "along c": 0.61, "along b": 0.67}, "electron_density_of_states_mass_mₑ": 0.56, "effective_density_of_conduction_states_at_300_K_per_cm3": 1.1e+19, "conduction_bottom_at": "Γ", "distance_to_the_next_conduction_band_eV": 0.12, "hole_mass_mₑ": 1.9, "hole_masses_by_direction_mₑ": {"along b": 1.5, "along a": 1.8, "along c": 2.8}, "hole_density_of_states_mass_mₑ": 5.1, "effective_density_of_valence_states_at_300_K_per_cm3": 2.8e+20, "valence_top_at": "near k = (0.17, 0.21, 0)", "distance_to_the_next_valence_band_eV": 0.0}, "ground_state": {"method": "r²SCAN+rVV10", "program": "dft", "energy_above_hull_meV_per_atom": 40, "magnetic_order": "none"}, "notes_on_the_results": {"notes": ["The remaining notes are on the crystal's structure and ground state.", "The crystal lies 40 meV per atom above another structure of this formula, one from our own calculations in space group P2_1/c."]}, "run_times": {"this_property": ["r²SCAN+rVV10 single point with band energies, 2 runs (10 atoms, 45 k-points): 8 s (bands at 1 k-point) and 19 s (bands at 39 k-points) on 4 vCPUs (AMD EPYC).", "r²SCAN+rVV10 single point with band energies, 5 runs (10 atoms, 45 k-points): from 9 s (bands at 55 k-points) to 25 s (bands at 320 k-points) on 16 vCPUs (AMD EPYC), summing to 88 s.", "BoltzTraP2, band interpolation and Boltzmann transport (10 atoms, 7 bands, 539 irreducible k-points): 13 s on 4 vCPUs (AMD EPYC).", "Together these used 26 vCPU-minutes."]}}